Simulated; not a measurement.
{"formula": "MgSO4", "space_group": "I-4", "property": "Bader charges", "method": {"name": "r²SCAN, with Bader's analysis of the density", "program": "our DFT code", "known_error": "In our tests on over 100 crystals, our DFT code's and VASP's mean charges of an element differed by 0.01 e in the median, and by about 0.3 e at most, in perchlorates, where our DFT code's match a calculation with all the electrons."}, "notes": ["A Bader charge is not an oxidation state: in a salt it's usually smaller, and in an alloy it also counts how the atoms share the space.", "Our own script averages the atoms' charges, and gives any maximum of the density on a bond between two like atoms of a non-metal or metalloid to those atoms.", "The remaining notes are on the crystal's structure and ground state.", "The gap in r²SCAN is typically 20 to 30% too narrow, by our tests."], "values": {"mean_charges_e": {"Mg": 1.79, "S": 4.16, "O": -1.49}, "mean_basin_volumes_Å3": {"Mg": 5.3, "S": 3.4, "O": 19.3}}, "structure": {"cell": {"a": 5.188, "c": 7.592}, "sites": [["Mg", "2a", 0, 0, 0], ["S", "2c", 0, 0.5, 0.25], ["O", "8g", 0.1072, 0.2931, 0.1392]], "relaxed_in": "r²SCAN", "starting_structure": "a calculated one from the Open Quantum Materials Database"}, "ground_state": {"method": "r²SCAN", "program": "our DFT code", "energy_above_hull_meV_per_atom": 63, "magnetic_order": "none"}, "notes_on_the_results": {"notes": ["The basins leave out 16% of the cell, where the density is under 0.001 electrons per bohr³.", "The remaining notes are on the crystal's structure and ground state.", "The crystal lies 63 meV per atom above another structure of this formula, a measured one (COD 2300128) in space group Cmcm."]}, "run_times": {"this_property": ["Our DFT code, r²SCAN single point with Bader charges (6 atoms, 7×7×7 k-mesh): 9 s on 4 vCPUs (Intel Xeon)."]}}